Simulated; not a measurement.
{"formula": "C16H13ClOS", "space_group": "Cc", "property": "band gap", "method": {"name": "HSE06, without phonons or spin–orbit coupling, but for the values that name the coupling", "program": "dft", "known_error": ""}, "notes": ["Coordinates of k are in the reciprocal axes of the conventional cell."], "values": {"band_gap_eV": 2.47, "gap_type": "direct", "valence_top_at": "Γ", "conduction_bottom_at": "Γ", "least_direct_gap_eV": 2.47, "band_gap_with_spin_orbit_eV": 2.47}, "structure": {"cell": {"a": 33.157, "b": 6.83, "c": 5.759, "beta": 91.03}, "sites": [["C", "4a", 0, 0.1689, 0], ["C", "4a", 0.0046, 0.3301, 0.5609], ["C", "4a", 0.0374, 0.1888, 0.8995], ["C", "4a", 0.0401, 0.271, 0.6782], ["C", "4a", 0.1224, 0.2272, 0.7474], ["C", "4a", 0.2355, 0.2638, 0.3255], ["C", "4a", 0.2428, 0.1858, 0.5454], ["C", "4a", 0.2667, 0.3271, 0.1864], ["C", "4a", 0.2823, 0.1753, 0.6272], ["C", "4a", 0.3061, 0.3114, 0.2688], ["C", "4a", 0.3143, 0.2377, 0.4909], ["C", "4a", 0.3559, 0.2344, 0.5925], ["C", "4a", 0.3897, 0.2353, 0.4325], ["C", "4a", 0.4271, 0.2804, 0.512], ["C", "4a", 0.4644, 0.2709, 0.3866], ["C", "4a", 0.4675, 0.1915, 0.1621], ["H", "4a", 0.0066, 0.396, 0.3904], ["H", "4a", 0.064, 0.1406, 0.9951], ["H", "4a", 0.119, 0.3121, 0.9063], ["H", "4a", 0.12, 0.0706, 0.7829], ["H", "4a", 0.1516, 0.2592, 0.6731], ["H", "4a", 0.2181, 0.135, 0.6501], ["H", "4a", 0.2602, 0.3875, 0.0162], ["H", "4a", 0.289, 0.1175, 0.7987], ["H", "4a", 0.3303, 0.3581, 0.1577], ["H", "4a", 0.384, 0.1972, 0.2521], ["H", "4a", 0.4298, 0.3252, 0.6931], ["H", "4a", 0.4406, 0.1421, 0.0687], ["H", "4a", 0.4982, 0.3942, 0.6721], ["O", "4a", 0.3607, 0.2318, 0.8053], ["S", "4a", 0.0856, 0.3058, 0.5341], ["Cl", "4a", 0.1862, 0.2819, 0.2184]], "relaxed_in": "r²SCAN+rVV10", "starting_structure": "a measured one from the Crystallography Open Database"}, "ground_state": {"method": "r²SCAN+rVV10", "program": "dft", "energy_above_hull_meV_per_atom": 191, "band_gap_eV": 1.84, "magnetic_order": "none"}, "notes_on_the_results": {"notes": ["The valence bands are as high at the zone-boundary point k = (1, 0, 0), to within 0.01 eV.", "Spin–orbit coupling doesn't change the gap in r²SCAN on this structure, and so is taken not to change HSE06's."]}, "run_times": {"this_property": ["HSE06 single point with band energies (64 atoms, 20 k-points, bands at 4 k-points): 86 s on 32 vCPUs (Intel Xeon).", "r²SCAN single point, 2 runs (64 atoms): 15 s (20 k-points) and 43 s (72 k-points) on 16 vCPUs (Intel Xeon).", "r²SCAN single point with band energies, 2 runs (64 atoms, 20 k-points): 18 s (bands at 10 k-points) and 45 s (bands at 33 k-points) on 16 vCPUs (Intel Xeon).", "r²SCAN+SOC single point with band energies (64 atoms, 20 k-points, with a search for the band edges over many further k-points): 2.9 min on 16 vCPUs (Intel Xeon).", "Together these used 2.1 vCPU-hours.", "Of these, the runs added for a study of the band edges with spin–orbit coupling (methods run: r²SCAN, r²SCAN+SOC) used 78 vCPU-minutes.", "A calculation may also rest on runs that weren't added for it."]}}